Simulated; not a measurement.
{"material": "amorphous SiO₂/largely crystalline HfO₂ with an oxide layer of 50% In and 50% Nb, at 10.9×10¹⁴ cations/cm²", "family": "thinner and thicker dipole layers between amorphous silica and largely crystalline hafnia", "design": {"dopant": "Nb", "codopant": "In", "share": 50, "cations": 12}, "added_cations_1e14_per_cm2": {"In": 5.44, "Nb": 5.44}, "method": "Learned potentials made this structure. NEP89 quenched the two films, and PET-MAD relaxed them, and then, with every mass set to 25 u, melted the middle of the stack at 5000 K, held it at 3200 K for 4.5 ps, cooled it to 1400 K in 9 ps and then to 100 K, and relaxed it. r²SCAN at 500 eV (PAW, Γ point, dipole correction) then relaxed it for up to 12 steps, towards 0.12 eV/Å. Atoms tagged 0 stayed where the potentials put them, and those tagged 2 moved as one body. The undoped stacks' and crystalline oxides' values were calculated beforehand in the DFT code, with the same PAW files. A threshold shift is the vacuum step of a blank, which is the same stack with a layer of HfO₂, less this stack's. The blank's layer has as many cations as this one. What HSE06 adds to the blank is taken from a blank with eight. No cell was tested for whether bonds still join the silica to the hafnia.", "check_against_measurements": "At this dose the method failed its check. With La, Al and Y, mean shifts from the blank were 0.37 V off, where predicting no shift gives 0.29, though the three came out in the measured order. From the stack with no layer, which wasn't the check's zero, they were 0.20 V off. The measured values were interpolated or scaled from other doses, and the other elements and quantities are unchecked at this one. No measured shift was compared for In. No measured shift was compared for Nb.", "limits": "There is no silicon channel, gate metal or fixed charge, and the layer was put at the interface by hand. The potentials have no explicit long-range electrostatics. PET-MAD's energies favour large dipoles more than r²SCAN's do, so it probably exaggerates differences between layers. The slab's free faces can set its gap. The melt's height is fixed by an assumed volume for each oxide, which the added thickness mostly repeats.", "note": "This is one small glass. Its step scatters from glass to glass by 0.6 to 1.2 V, depending on the layer, so only the mean of many is a prediction. A state's shares are as the DFT code divides it among the atoms, and another division would give other shares.", "zero_of_the_shifts": "The blank only adds HfO₂ to HfO₂, which should shift nothing, yet its vacuum step lies 0.41 ± 0.05 V from that of the stack with no layer, for an unknown cause. So the zero of these shifts is unsure by about that much, and those from the blank were mostly more negative than the measured ones. This layer's mean shift is negative from the blank and positive from the stack with no layer, so the calculation doesn't show which way it moves a threshold.", "threshold_shift_of_all_cells_V": {"mean": -0.185, "standard_error": 0.071, "cells": 127, "mean_from_the_stack_with_no_layer": 0.226}, "r2SCAN": {"vacuum_step_hafnia_less_silica_eV": -0.99, "slab_gap_eV": 3.152, "highest_filled_state_shares": {"O": 0.94, "Si": 0.0, "Hf": 0.05, "In": 0.01, "Nb": 0.0}, "lowest_empty_state_shares": {"O": 0.33, "Si": 0.01, "Hf": 0.02, "In": 0.09, "Nb": 0.55}, "threshold_shift_V": -0.933, "largest_force_left_eV_per_angstrom": 0.077, "dopants": {"In": {"effective_coordination_number": 4.97, "oxygen_bond_angstrom": 2.126, "share_of_its_oxygens_on_Si": 0.38, "share_of_its_oxygens_on_Hf": 0.45}, "Nb": {"effective_coordination_number": 4.68, "oxygen_bond_angstrom": 1.92, "share_of_its_oxygens_on_Si": 0.31, "share_of_its_oxygens_on_Hf": 0.38}}, "Si_O_Si_bridges": 40, "oxygens_on_one_Si": 16, "O_O_bonds": 0}, "structure_from_the_learned_potentials": {"cell_angstrom": [10.5, 10.5, 31.0], "elements": "O O O O O O Si O Si Si Si O O O O O Si Si Si O O O O O O Si Si Si O O O Si O O O O Si O O O O Si O O O O Si Si O O Si Si O O Si O O O O O Si Si Si Si O O O Si O O O Si O O Hf O O Hf Hf Hf O O O Hf O O O O Hf O O O Hf O O Hf O O O O Hf O Hf O O Hf O O O O O O Hf Hf Hf O Hf Hf O O O Hf Hf O Hf O O O Hf O Hf O O O O O O O O Hf Hf O O Hf O In O In In Nb O O O Nb O O O O O In O O O In Nb O O In O Nb O O O O Nb O O O O Nb", "tags": "010001100100101110101101100111011110100001101111011100001100000110101010222211121121122122122121222111221222211122111111122211121211212121222211111111111111111111111111111111111111", "positions_angstrom": [[2.609, 7.785, 8.474], [6.107, 2.163, 12.312], [5.663, 5.964, 8.691], [4.306, 8.141, 6.526], [8.296, 1.01, 6.363], [4.73, 7.414, 15.61], [9.378, 9.798, 12.322], [8.242, 5.737, 7.686], [5.286, 4.387, 8.625], [9.205, 4.493, 11.892], [10.488, 8.053, 6.64], [6.395, 3.799, 7.616], [3.779, 3.341, 11.741], [2.153, 3.563, 5.906], [5.615, 3.77, 10.083], [1.331, 9.913, 9.488], [2.771, 4.587, 11.677], [8.825, 5.439, 6.2], [1.302, 8.302, 9.267], [3.838, 4.085, 7.963], [4.646, 1.355, 10.216], [3.297, 6.129, 11.543], [0.274, 1.742, 6.196], [5.856, 9.774, 19.801], [6.431, 7.468, 12.352], [6.728, 1.001, 6.693], [0.624, 3.317, 6.44], [3.347, 7.041, 16.375], [7.751, 7.083, 9.917], [9.668, 0.069, 10.917], [6.477, 1.127, 8.321], [5.64, 0.284, 9.476], [2.313, 4.576, 13.287], [5.696, 9.422, 17.103], [3.576, 3.27, 15.2], [6.797, 8.0, 7.71], [0.574, 3.557, 9.645], [1.538, 8.068, 6.122], [9.853, 0.628, 8.391], [2.889, 5.972, 6.451], [6.051, 10.086, 6.269], [2.473, 7.486, 11.955], [0.782, 1.997, 10.038], [4.785, 4.361, 5.546], [1.479, 2.182, 16.637], [1.742, 4.364, 10.453], [5.094, 2.63, 11.128], [0.173, 0.519, 9.754], [9.567, 6.902, 5.902], [9.709, 4.152, 10.376], [7.814, 7.198, 11.5], [3.509, 4.662, 14.442], [9.976, 4.324, 5.87], [4.895, 9.647, 8.591], [7.15, 6.618, 8.503], [6.222, 2.207, 5.709], [10.364, 5.158, 12.802], [1.367, 7.692, 10.772], [7.487, 4.775, 5.437], [0.604, 3.731, 7.995], [3.409, 4.463, 6.429], [5.507, 8.925, 7.272], [6.265, 3.812, 5.995], [5.839, 8.654, 15.684], [6.358, 10.005, 10.703], [0.049, 7.833, 8.292], [5.664, 9.581, 14.395], [2.859, 7.511, 6.891], [8.04, 5.648, 12.017], [9.984, 9.557, 6.291], [8.92, 8.25, 11.978], [9.77, 0.587, 6.784], [8.805, 3.598, 23.549], [1.812, 8.849, 23.556], [7.056, 10.262, 24.034], [3.556, 1.203, 25.563], [7.257, 3.181, 19.772], [7.276, 1.034, 20.496], [0.379, 0.962, 20.178], [5.307, 2.35, 25.137], [3.278, 7.4, 21.211], [6.938, 2.276, 15.181], [3.561, 8.894, 25.514], [3.696, 6.003, 19.812], [1.865, 1.793, 21.16], [1.808, 6.127, 23.746], [7.058, 6.453, 25.558], [6.983, 2.284, 22.049], [7.057, 5.012, 24.033], [1.808, 3.599, 23.552], [1.675, 7.302, 13.399], [5.31, 3.596, 23.55], [3.557, 10.262, 24.038], [7.071, 9.999, 21.963], [8.807, 8.847, 23.552], [8.895, 8.728, 21.478], [0.059, 6.453, 25.561], [5.306, 0.875, 23.749], [7.058, 1.204, 25.559], [0.002, 4.489, 21.938], [4.868, 0.566, 18.576], [1.774, 9.807, 19.704], [8.806, 2.35, 25.134], [3.559, 3.644, 25.508], [5.208, 4.7, 19.685], [1.81, 7.598, 25.138], [1.808, 0.876, 23.748], [0.057, 1.204, 25.561], [3.559, 6.451, 25.559], [3.685, 9.84, 21.9], [8.859, 5.317, 20.119], [5.356, 7.218, 19.848], [0.057, 10.264, 24.037], [3.558, 5.012, 24.032], [5.389, 8.619, 21.366], [9.137, 2.488, 17.167], [5.457, 3.414, 21.307], [1.697, 3.723, 21.261], [6.908, 4.897, 21.806], [9.441, 1.562, 14.585], [9.892, 5.403, 17.628], [5.308, 7.599, 25.134], [1.808, 2.35, 25.136], [0.057, 8.895, 25.512], [6.958, 5.897, 19.729], [0.714, 10.061, 15.948], [3.576, 4.492, 21.699], [8.807, 0.874, 23.746], [1.93, 8.854, 21.477], [5.306, 8.847, 23.549], [0.234, 3.552, 17.505], [0.144, 10.119, 21.885], [5.308, 6.124, 23.744], [0.132, 0.398, 18.156], [7.055, 8.895, 25.509], [3.081, 0.466, 14.737], [7.058, 3.646, 25.51], [0.117, 7.672, 21.101], [0.054, 3.646, 25.508], [0.057, 5.014, 24.034], [8.808, 7.599, 25.137], [8.808, 6.126, 23.746], [7.147, 5.01, 17.673], [8.613, 3.69, 21.384], [1.79, 5.252, 19.781], [7.53, 9.349, 18.206], [0.189, 9.811, 13.202], [5.448, 9.357, 12.391], [1.852, 9.329, 14.243], [1.404, 9.46, 17.753], [9.955, 6.803, 15.34], [2.759, 5.808, 15.413], [8.599, 3.198, 12.612], [7.653, 1.863, 13.584], [0.573, 4.351, 15.538], [2.377, 8.327, 16.2], [5.007, 1.734, 20.211], [8.055, 0.05, 12.989], [9.202, 1.788, 20.898], [6.962, 2.905, 17.465], [0.559, 7.939, 18.221], [7.172, 7.648, 15.587], [7.37, 7.517, 21.165], [6.543, 6.187, 14.034], [3.191, 1.647, 16.113], [8.438, 10.091, 16.453], [8.71, 9.94, 19.875], [0.032, 6.34, 19.511], [0.56, 2.999, 19.386], [8.375, 6.178, 16.651], [3.436, 6.561, 17.885], [3.106, 0.161, 17.599], [7.863, 5.145, 15.194], [4.889, 5.106, 13.842], [9.743, 0.78, 16.204], [3.399, 8.777, 12.342], [6.929, 0.992, 18.383], [4.828, 2.066, 17.195], [7.91, 7.305, 18.265], [0.636, 5.76, 14.417]]}, "structure_after_r2SCAN": {"cell_angstrom": [10.5, 10.5, 31.0], "elements": "O O O O O O Si O Si Si Si O O O O O Si Si Si O O O O O O Si Si Si O O O Si O O O O Si O O O O Si O O O O Si Si O O Si Si O O Si O O O O O Si Si Si Si O O O Si O O O Si O O Hf O O Hf Hf Hf O O O Hf O O O O Hf O O O Hf O O Hf O O O O Hf O Hf O O Hf O O O O O O Hf Hf Hf O Hf Hf O O O Hf Hf O Hf O O O Hf O Hf O O O O O O O O Hf Hf O O Hf O In O In In Nb O O O Nb O O O O O In O O O In Nb O O In O Nb O O O O Nb O O O O Nb", "tags": "010001100100101110101101100111011110100001101111011100001100000110101010222211121121122122122121222111221222211122111111122211121211212121222211111111111111111111111111111111111111", "positions_angstrom": [[2.609, 7.785, 8.474], [6.06, 2.091, 12.266], [5.663, 5.964, 8.691], [4.306, 8.141, 6.526], [8.296, 1.01, 6.363], [4.774, 7.239, 15.368], [9.343, 9.724, 12.255], [8.242, 5.737, 7.686], [5.286, 4.387, 8.625], [9.138, 4.433, 11.788], [10.488, 8.053, 6.64], [6.395, 3.799, 7.616], [3.709, 3.242, 11.61], [2.153, 3.563, 5.906], [5.618, 3.743, 10.069], [1.32, 9.894, 9.517], [2.759, 4.525, 11.552], [8.825, 5.439, 6.2], [1.295, 8.289, 9.26], [3.838, 4.085, 7.963], [4.63, 1.304, 10.174], [3.334, 6.047, 11.404], [0.274, 1.742, 6.196], [5.895, 9.544, 19.524], [6.38, 7.423, 12.237], [6.728, 1.001, 6.693], [0.624, 3.317, 6.44], [3.389, 6.907, 16.156], [7.798, 7.092, 9.876], [9.594, 0.016, 10.857], [6.477, 1.127, 8.321], [5.66, 0.27, 9.456], [2.278, 4.488, 13.138], [5.7, 9.216, 16.913], [3.555, 3.137, 15.033], [6.797, 8.0, 7.71], [0.526, 3.525, 9.618], [1.538, 8.068, 6.122], [9.853, 0.628, 8.391], [2.889, 5.972, 6.451], [6.051, 10.086, 6.269], [2.501, 7.386, 11.839], [0.742, 1.978, 10.06], [4.785, 4.361, 5.546], [1.453, 1.982, 16.393], [1.688, 4.363, 10.375], [5.075, 2.579, 11.078], [0.151, 0.496, 9.76], [9.567, 6.902, 5.902], [9.64, 4.127, 10.268], [7.791, 7.152, 11.457], [3.494, 4.518, 14.272], [9.976, 4.324, 5.87], [4.895, 9.647, 8.591], [7.15, 6.618, 8.503], [6.222, 2.207, 5.709], [10.313, 5.082, 12.677], [1.339, 7.605, 10.721], [7.487, 4.775, 5.437], [0.604, 3.731, 7.995], [3.409, 4.463, 6.429], [5.507, 8.925, 7.272], [6.265, 3.812, 5.995], [5.865, 8.498, 15.48], [6.422, 9.997, 10.646], [0.049, 7.833, 8.292], [5.643, 9.506, 14.27], [2.859, 7.511, 6.891], [7.972, 5.584, 11.928], [9.984, 9.557, 6.291], [8.91, 8.168, 11.964], [9.77, 0.587, 6.784], [8.83, 3.339, 23.248], [1.837, 8.59, 23.254], [7.081, 10.004, 23.733], [3.581, 0.944, 25.262], [7.281, 2.968, 19.49], [7.28, 0.797, 20.225], [0.373, 0.709, 19.91], [5.332, 2.091, 24.836], [3.221, 7.115, 20.928], [6.957, 2.185, 15.077], [3.586, 8.635, 25.213], [3.714, 5.751, 19.55], [1.877, 1.525, 20.886], [1.834, 5.868, 23.445], [7.083, 6.194, 25.257], [7.007, 2.055, 21.762], [7.082, 4.753, 23.732], [1.833, 3.34, 23.25], [1.718, 7.183, 13.277], [5.335, 3.337, 23.249], [3.582, 10.003, 23.736], [7.102, 9.75, 21.671], [8.832, 8.588, 23.251], [8.926, 8.48, 21.186], [0.084, 6.194, 25.259], [5.331, 0.616, 23.447], [7.083, 0.945, 25.258], [0.038, 4.248, 21.632], [4.89, 0.33, 18.294], [1.803, 9.568, 19.417], [8.831, 2.091, 24.833], [3.584, 3.386, 25.207], [5.227, 4.454, 19.38], [1.835, 7.339, 24.837], [1.833, 0.618, 23.446], [0.082, 0.946, 25.26], [3.584, 6.192, 25.258], [3.717, 9.58, 21.588], [8.889, 5.084, 19.836], [5.368, 6.965, 19.625], [0.082, 10.005, 23.736], [3.583, 4.753, 23.731], [5.437, 8.394, 21.079], [9.193, 2.318, 16.968], [5.475, 3.176, 21.016], [1.715, 3.452, 20.955], [6.931, 4.656, 21.507], [9.465, 1.53, 14.37], [9.892, 5.199, 17.388], [5.333, 7.34, 24.833], [1.833, 2.091, 24.835], [0.082, 8.636, 25.211], [6.983, 5.661, 19.469], [0.755, 9.906, 15.706], [3.59, 4.245, 21.384], [8.832, 0.615, 23.445], [1.958, 8.608, 21.192], [5.331, 8.588, 23.248], [0.281, 3.38, 17.309], [0.16, 9.872, 21.592], [5.333, 5.865, 23.443], [0.133, 0.175, 17.898], [7.08, 8.637, 25.208], [3.131, 0.369, 14.455], [7.083, 3.388, 25.209], [0.146, 7.426, 20.831], [0.08, 3.387, 25.206], [0.082, 4.755, 23.732], [8.833, 7.34, 24.836], [8.833, 5.867, 23.445], [7.163, 4.836, 17.421], [8.65, 3.447, 21.093], [1.819, 4.947, 19.39], [7.606, 9.178, 17.908], [0.186, 9.752, 13.078], [5.446, 9.334, 12.281], [1.897, 9.231, 14.022], [1.419, 9.247, 17.497], [9.991, 6.709, 15.2], [2.779, 5.663, 15.25], [8.54, 3.111, 12.444], [7.656, 1.78, 13.475], [0.611, 4.226, 15.353], [2.436, 8.195, 15.954], [5.051, 1.494, 19.942], [8.015, -0.052, 12.93], [9.204, 1.544, 20.617], [6.994, 2.725, 17.257], [0.545, 7.727, 17.928], [7.202, 7.526, 15.361], [7.414, 7.276, 20.88], [6.479, 6.054, 13.867], [3.195, 1.477, 15.885], [8.469, 9.989, 16.161], [8.749, 9.709, 19.597], [0.076, 6.108, 19.248], [0.549, 2.745, 19.166], [8.402, 6.013, 16.421], [3.472, 6.478, 17.675], [3.113, -0.015, 17.33], [7.887, 5.032, 14.933], [4.866, 4.93, 13.625], [9.804, 0.656, 15.948], [3.404, 8.698, 12.189], [6.952, 0.787, 18.112], [4.82, 1.869, 16.964], [7.936, 7.129, 18.005], [0.645, 5.654, 14.266]]}, "run_times": ["melt and quench of 2 cells with the learned potential PET-MAD, 64 runs (180 atoms): 2,372 to 5,645 s each on 4 vCPUs (AMD EPYC, Intel Xeon).", "r²SCAN relaxation, 128 runs (180 atoms): 135 to 1,018 s each on 16 vCPUs (AMD EPYC, Intel Xeon).", "HSE06 single point, 4 runs (180 atoms): 771 to 895 s each on 16 vCPUs (AMD EPYC)."]}